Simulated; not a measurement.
{"formula": "Zr3Pd4Ge2Si2", "space_group": "Immm", "property": "optical response and colour of a metal", "method": {"name": "r²SCAN", "program": "dft", "known_error": "In our tests on 21 metals, its reflectance near 633 nm missed the measured one by 4 percentage points in the median, but by 19 to 28 in copper, TiN and AuAl₂, and in an earlier test by 38 in VN."}, "notes": ["The spectrum is that of independent particles, without local fields or spin–orbit coupling. The free electrons' damping isn't calculated, but taken as 0.1 eV. The transitions between bands are smeared by 0.1 eV, and their lifetimes, which would smooth peaks and dips, are left out.", "A reflectance is a flat surface's at normal incidence, and the colour is that of its mirror reflection in daylight. They and ε are means over polarisations. The film is free-standing and has that mean ε, and the sunlight is AM1.5G. The sphere is far smaller than the wavelength, and a value for a range is a mean over photon energy. The dip is the lowest clear local minimum from 390 to 750 nm, and its place is only rough.", "The lowest plasmon is taken as the first energy at which ε₁ rises through zero with an ε₂ under 2, or under 5 if that zero is sharp. The strongest peak of energy loss can lie far higher. Over 8 eV ε₁ often grazes zero, so the plasmon can be many eV wide, and another zero could have counted. Its energy hasn't been tested against measurement."], "structure": {"cell": {"a": 4.004, "b": 6.825, "c": 13.307}, "sites": [["Zr", "2a", 0, 0, 0], ["Zr", "4j", 0.5, 0, 0.3765], ["Pd", "8l", 0, 0.2973, 0.3215], ["Ge", "4h", 0, 0.194, 0.5], ["Si", "4i", 0, 0, 0.2135]], "relaxed_in": "r²SCAN", "starting_structure": "a calculated one from the Open Quantum Materials Database"}, "values": {"unscreened_plasma_energy_of_free_electrons_eV": 1.66, "least_unscreened_plasma_energy_over_polarisations_eV": 1.04, "polarisation_of_plasmon_and_onset": "along a", "lowest_plasmon_eV": 17.79, "interband_onset_eV": null, "reflectance_percent": {"450 nm": 50, "550 nm": 48, "633 nm": 49, "650 nm": 49}, "permittivity_at_633_nm": {"ε1": 7.1, "ε2": 19}, "dip_in_reflectance": {"wavelength_nm": 560, "reflectance_percent": 47}, "interband_ε2": {"0.5 eV": 65, "0.75 eV": 35, "1 eV": 28, "1.25 eV": 25, "1.5 eV": 25, "2 eV": 19, "3 eV": 16, "5 eV": 9.5}, "colour_CIELAB": {"L*": 75, "a*": 0, "b*": -2, "C*": 2}, "sunlight_absorbed_by_an_opaque_piece_percent": 48, "daylight_through_a_10_nm_film_percent": 23, "width_of_hyperbolic_range_eV": 0.0, "absorption_of_a_small_sphere_in_water_um2_per_um3": {"400 to 700 nm": 12, "700 to 1350 nm": 4.6}, "mean_interband_ε2_from_800_to_2500_nm": 33}, "ground_state": {"method": "r²SCAN", "program": "dft", "energy_above_hull_meV_per_atom": 15, "magnetic_order": "none"}, "notes_on_the_results": {"notes": ["The free electrons' plasma energy is 1.66 eV (2.0 along a, 1.8 along b and 1.0 along c). The plasmon is given for light polarised along a, where the crystal conducts best. That polarisation's ε₁ first rises through zero at 0.30 eV, but with an ε₂ of 70 that is too damped to count as a plasmon. The lowest zero that is sharp, or has little loss, is the plasmon at 17.79 eV.", "For light polarised along a, the ε₂ of the transitions between bands is already over 1 at 0.3 eV, the lowest energy that is looked at, so no onset is given. A clear window, in which it stays under 1 just above the plasmon, is looked for only where the plasmon lies under 5 eV.", "At 633 nm, depending on the polarisation, it reflects 48% along a, 48% along b and 52% along c, a contrast of 4 points.", "The absorption of a small sphere of it in water has no strong, clear peak between 0.5 and 5 eV, but rises to 51 μm² per μm³ by 5 eV. The sphere's plasmon needs ε₁ near −3.5 and a small ε₂.", "From 3.84 eV to 5.29 eV, ε₁ is negative for one polarisation and positive for another, and that is the widest of several such stretches. But to count as hyperbolic it has to be larger in size than ε₂ in both, and no such range is 0.05 eV wide. Within that stretch it comes nearest at 4.48 eV, where ε is 0.46 + 9.9i along a, 2.2 + 9.4i along b and −2.6 + 11i along c."]}, "run_times": {"this_property": ["r²SCAN single point with independent-particle optics (11 atoms, 432 k-points, 162 bands, k·p interpolation between the k-points): 3.5 min on 4 vCPUs (AMD EPYC)."]}}